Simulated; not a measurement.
{"formula": "CuScSe2", "space_group": "C2/m", "property": "spin–orbit splittings at the band edges", "method": {"name": "r²SCAN with spin–orbit coupling", "program": "dft", "known_error": "In our tests on 11 semiconductors with no atom heavier than tellurium, r²SCAN's split-off energies were typically 5% under the measured ones (in Carrier and Wei, arXiv:cond-mat/0403409), while its gaps are usually too narrow, and its spin splittings have had only one test against measurement (Sakano et al., arXiv:1205.3005)."}, "notes": ["The bands, and so the gap, were made self-consistent with spin–orbit coupling, with no atom moved.", "The crystal has an inversion, which with time reversal keeps every level twofold, so no band's spins are split.", "The remaining notes are on the crystal's structure and ground state.", "r²SCAN puts Cu's and Ag's filled d levels too high, so such a compound's gap is typically 0.6 to 1.1 eV too narrow, and can close."], "caution": "The crystal's structure or ground state is in some doubt; see the notes after the results.", "values": {"r²SCAN_gap_without_the_coupling_eV": 0.77, "r²SCAN_gap_with_the_coupling_eV": 0.69, "valence_top_at": "Γ", "conduction_bottom_at": "Γ", "valence_split_off_energy_eV": 0.26, "valence_spin_splitting_meV": 0, "valence_spin_splitting_coefficient_α_eV_Å": 0, "conduction_spin_splitting_meV": 0, "conduction_spin_splitting_coefficient_α_eV_Å": 0}, "structure": {"cell": {"a": 14.423, "b": 3.898, "c": 6.697, "beta": 116.62}, "sites": [["Cu", "4i", 0.1878, 0, 0.5295], ["Sc", "2a", 0, 0, 0], ["Sc", "2d", 0, 0.5, 0.5], ["Se", "4i", 0.1164, 0, 0.7882], ["Se", "4i", 0.3769, 0, 0.7216]], "relaxed_in": "r²SCAN", "starting_structure": "a calculated one from the Open Quantum Materials Database"}, "ground_state": {"method": "r²SCAN", "program": "dft", "energy_above_hull_meV_per_atom": 35, "magnetic_order": "none"}, "notes_on_the_results": {"notes": ["Without the coupling, the valence edge at Γ has three levels within 183 meV. With it, the second pair of levels there lies 85 meV lower than the first, and the third 349 meV lower. That fits one threefold level which the crystal field has split, with a split-off energy of 264 meV, though the levels' orbitals weren't examined.", "Without the coupling, the conduction edge isn't a threefold level that lies clear of the other bands, so it gets no split-off energy.", "The remaining notes are on the crystal's structure and ground state.", "The crystal lies 35 meV per atom above another structure of this formula, one from the Materials Project in space group C2/m too but with its atoms arranged differently."]}, "run_times": {"this_property": ["r²SCAN+SOC single point with band energies (8 atoms, 96 k-points, with a search for the band edges over many further k-points): 13 s on 16 vCPUs (AMD EPYC)."]}}